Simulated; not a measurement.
{"formula": "AgMoF6", "space_group": "P-1", "property": "magnetic ground state among collinear orders", "method": {"name": "r²SCAN+U (U = 2.7 eV on Mo)", "program": "dft", "known_error": "On oxides and halides with a U in our tests, it told rightly whether a magnet has a net moment or is an antiferromagnet in 158 of 184, missed measured ordered moments by 0.3 μB on average, and gave an order to 10 of 11 that really have none. Its competing phases and elements may have used one too. Put on one zero, their energies agreed within 0.13 meV per atom in nine of ten, but about one magnetic run in fifty ended in another state."}, "notes": ["The moments are spins alone, and a site's is that within a sphere whose radius is about 0.4 of its atom's shortest bond. That holds only a third to three quarters of a 4d or 5d ion's spin.", "A label such as F2 counts that element's sites, in the structure's order.", "The gap in r²SCAN+U may be too narrow, but a U on Mo or W can also open a gap in a crystal that is really a metal.", "A U can give moments to a compound with one d electron that really has none, as it does the metal SrVO₃, and VO₂, whose ions really pair."], "caution": "Some of these results are doubtful; see the notes after them.", "structure": {"cell": {"a": 5.108, "b": 5.257, "c": 6.091, "alpha": 116.05, "beta": 90.23, "gamma": 118.69}, "sites": [["Ag", "1a", 0, 0, 0], ["Mo", "1f", 0.5, 0, 0.5], ["F", "2i", 0.122, 0.8403, 0.2884], ["F", "2i", 0.287, 0.8503, 0.7178], ["F", "2i", 0.4366, 0.5746, 0.2909]], "relaxed_in": "r²SCAN+U (U = 2.7 eV on Mo)", "starting_structure": "a guess, made by putting other elements into another crystal's structure, and relaxing or resizing it with learned potentials"}, "values": {"magnetic_order": "ferromagnetic", "kind_of_order_is_decided_in_this_method": false, "net_moment_μB_per_formula_unit": 1.0, "magnetisation_T": 0.094, "site_moments_μB": {"Mo": 0.54, "F2": 0.03}, "list_of_orders": [{"order": "spins opposed in all of the Mo–Mo pairs at 5.11 Å, none at 5.26 Å and all at 6.09 Å", "energy_meV_per_magnetic_atom": -0.2}, {"order": "spins opposed in none of the Mo–Mo pairs at 5.11 Å, all at 5.26 Å and all at 6.09 Å", "energy_meV_per_magnetic_atom": -0.1}, {"order": "spins opposed in all of the Mo–Mo pairs at 5.11 Å, all at 5.26 Å and all at 6.09 Å", "energy_meV_per_magnetic_atom": -0.1}, {"order": "spins opposed in all of the Mo–Mo pairs at 5.11 Å, none at 5.26 Å and none at 6.09 Å", "energy_meV_per_magnetic_atom": -0.1}, {"order": "parallel spins", "energy_meV_per_magnetic_atom": 0}]}, "ground_state": {"method": "r²SCAN+U", "program": "dft", "energy_above_hull_meV_per_atom": 0}, "notes_on_the_results": {"notes": ["By their coarse meshes of k-points, the list's energies can be several meV off.", "The lowest orders that were compared lie within 1 meV per magnetic atom of each other, so in this method the crystal would order only below about 10 K, if at all, unless other pairs of spins couple more strongly.", "The magnetic order is undecided, since the lowest states are too close to rank with confidence. One of them has opposed spins and no net moment, and the values are for another.", "No state is clearly lower than this one, of those found from nine collinear starts. The list's distances and energies, per Mo, are from rougher runs with fewer k-points, on the structure relaxed from parallel spins. With the full k-points, and relaxed only where that promised a gain, the best other state lies 0.2 meV per Mo lower. That is so slight that parallel spins are shown by convention. The gap depends on the order: in r²SCAN+U and on the same k-points, another state, with opposed spins and no net moment, has a gap that is 0.24 eV wider. The list leaves out further states, from +0.1 up.", "The electrons with a U may settle in several states, and this is the lowest that a search found in this cell."]}}